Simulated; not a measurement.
{"formula": "Sr2AgAu6Al", "space_group": "C2/m", "property": "orbital make-up of the electronic states", "method": {"name": "r²SCAN, with Löwdin's projections of the states", "program": "our DFT code", "known_error": "In our tests on 61 crystals, our DFT code and VASP agreed within 0.05 eV on a centre and 1 point on a share nine times in ten, but another choice of orbitals often changes a share by 10 to 60% of itself, and typically moves a centre by 0.1 eV, or by 0.3 for an early metal's d and 0.7 for a metal's p."}, "notes": ["Our DFT code projects the states on free atoms' orbitals, made orthogonal by Löwdin's method, and our own script averages over energy, so counts and shares are approximate.", "A shell's centre is the mean energy of the middle 80% of its filled states, over all its element's atoms, and its marks are the means around their 10% and 90% points. Its count includes its share of the bonds, so a formally empty shell has one too.", "Energies are from the Fermi level, and states are counted down to −12 eV, or −17 for Al 3p. A shell may have gaps between its marks, so its centre is a mean and needn't be a level. Weight in a distant band can pull a mark far out, and the centre too.", "Densities of states are of both spins, and are converged to about 5%, except beside narrow peaks and in dips. Those at the Fermi level are averaged over about 0.1 eV, so beside a steep edge they take in its tail.", "The empty d shell of Sr is projected on for the shares, and not for the counts.", "The d shell of Sr is wide enough to take in part of the neighbours' states, so its weight at the Fermi level can be too high.", "These states are calculated without spin–orbit coupling, which would split Au 5d."], "caution": "Some of these results are doubtful; see the notes after them.", "values": {"filled_shells": {"Ag 4d": {"electrons_per_atom": 9.9, "centre_eV": -4.85, "lower_mark_eV": -6.2, "upper_mark_eV": -3.5}, "Au 5d": {"electrons_per_atom": 9.8, "centre_eV": -4.71, "lower_mark_eV": -6.2, "upper_mark_eV": -3.3}, "Al 3p": {"electrons_per_atom": 2.6, "centre_eV": -3.57, "lower_mark_eV": -7.1, "upper_mark_eV": -0.5}}, "states_at_the_fermi_level_per_eV_per_atom": 0.32, "mean_states_per_eV_per_atom_in_ranges_from_the_fermi_level": {"−1.5 to 0 eV": 0.27, "−0.3 to 0 eV": 0.32, "0 to 0.3 eV": 0.35, "0 to 1.5 eV": 0.42}, "shares_at_the_fermi_level_percent": {"Sr 4d": 25, "Al 3p": 13, "Au 5d": 13, "Ag 4d": 1, "the rest": 48}, "states_at_the_fermi_level_per_eV_per_atom_of_its_element": {"Sr 4d": 0.4, "Ag 4d": 0.046, "Au 5d": 0.069, "Al 3p": 0.42}}, "structure": {"cell": {"a": 12.58, "b": 5.514, "c": 9.058, "beta": 131.25}, "sites": [["Sr", "4i", 0.2659, 0, 0.8152], ["Ag", "2a", 0, 0, 0], ["Au", "4i", 0.2505, 0, 0.387], ["Au", "8j", 0.0051, 0.248, 0.2699], ["Al", "2d", 0, 0.5, 0.5]], "relaxed_in": "r²SCAN", "starting_structure": "a calculated one from the Alexandria database"}, "ground_state": {"method": "r²SCAN", "program": "our DFT code", "energy_above_hull_meV_per_atom": 80, "magnetic_order": "none"}, "notes_on_the_results": {"notes": ["Within 1.5 eV of the Fermi level the density of states, per eV and atom and averaged over about 0.1 eV, is highest (0.58) at the upper end of that range. Within 1.5 eV of the Fermi level it is lowest (0.17) at −1.05 eV.", "The rest of the states lies in shells that aren't named, such as most elements' outer s, or in no orbital, as between the atoms. At the Fermi level it is so large that the named shells are a poor description. Most metals' empty p shells aren't projected on, so their neighbours' counts and shares take in part of that weight."]}, "run_times": {"this_property": ["Our DFT code, r²SCAN single point with density of states, 2 runs (10 atoms, 8×8×8 k-mesh, 14×14×14 k-mesh for the density of states): 2.1 to 2.3 min each on 16 vCPUs.", "Of these, the runs added for the analysis of the shells (methods run: r²SCAN) used 34 vCPU-minutes.", "Of these, the runs added for the analysis of the Fermi level (methods run: r²SCAN) used 37 vCPU-minutes.", "A calculation may also rest on runs that weren't added for it."]}}